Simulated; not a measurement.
{"material": "amorphous Si₅₈Zn₂₇La₁₅ oxide", "family": "silicate glasses and oxynitrides", "design": {"base": "Si", "second": "La", "second_percent": 15, "third": "Zn", "third_percent": 27, "fourth": null, "fourth_percent": 0, "nitrogen": 0}, "nominal_atomic_percent": {"La": 5.65, "O": 62.34, "Si": 21.85, "Zn": 10.17}, "method": "One cell of this glass, which learned potentials quenched from the melt and DFT then relaxed. One cell's values scatter about the glass's. Springs kept the hot anions from pairing. So fast a quench leaves more disorder than a real glass has, and the composition may really crystallise or unmix. VASP then calculated the cells in r²SCAN+rVV10 at one k-point, without spin. A cell counts as relaxed if no force is over 0.15 eV/Å. A learned potential proposes how the ions follow a strain or a field, and directions in which it slides are pinned. That can leave one cell's modulus a fifth too high. The moduli are Voigt's averages, an upper bound. Neighbours are counted within 1.32 times the cation's usual distance to its three nearest anions, and their means are over the cations. The mean bond length averages each kind of bond's median. The formation energy is from the elements' crystals and molecules, whose runs had their own cutoff and k-meshes, with no correction. The electrons' responses are plain r²SCAN's. The spectrum is of independent electrons on a finer mesh, with the empty bands raised by HSE06's shift. Tauc's line is fitted where α is 30,000 to 200,000 per cm, and no gap is given where it ends well below the cells' lowest transitions. The index is at 633 nm, from ε∞ in a finite field, with that spectrum's dispersion.", "check_against_measurements": {"summary": "Against measurements on dense films and bulk glasses of oxides and oxynitrides, this method's mean error, and its root-mean-square error in a change, were: density 1% low and 5% (45 cases); Young's modulus 18% low and 21% (29 cases); index 1% high and 3% (34 cases); dielectric constant κ 3% low and 37% (76 cases); Tauc gap 13% low and 23% (31 cases, and 1 with no value). Over amorphous materials of all sorts, they were 1% high and 2% for 50 bond lengths, and 1% high and 13% for 53 coordination numbers. No formation energy or thermal conductivity was compared.", "properties": {"density": {"bar": "met", "least_change_taken_as_resolved": "12%"}, "Young's modulus": {"bar": "missed, with an error in a change of 21% (23% among films), against a bar of 11% and 64% for predicting no change", "least_change_taken_as_resolved": "26%"}, "refractive index": {"bar": "missed, with an error in a change of 4.1% among films, against a bar of 3.5% and 19% for predicting no change", "least_change_taken_as_resolved": "7%"}, "dielectric constant κ": {"bar": "missed, with an error in a change of 37% (45% among films), against a bar of 15% and 90% for predicting no change", "least_change_taken_as_resolved": "45%"}, "Tauc gap": {"bar": "missed, with an error in a change of 23%, against a bar of 9% and 39% for predicting no change", "least_change_taken_as_resolved": "26%"}, "mean bond length": {"bar": "missed, with an error in a change of 2.7% among films, against a bar of 2% and 22% for predicting no change", "least_change_taken_as_resolved": "4%"}, "mean coordination number": {"bar": "missed, with an error in a change of 13% (15% among films), against a bar of 10% and 69% for predicting no change", "least_change_taken_as_resolved": "17%"}}}, "atoms_in_the_cell": {"La": 4, "O": 60, "Si": 22, "Zn": 10}, "density_g_per_cm3": 3.669, "youngs_modulus_gpa": 68.713, "mean_coordination": 4.389, "mean_bond_length_angstrom": 1.885, "formation_energy_ev_per_atom": -2.762, "bulk_modulus_gpa": 63.749, "shear_modulus_gpa": 26.02, "failures": [], "structure_from_the_learned_potential": {"cubic_cell_side_angstrom": 10.847, "positions_angstrom": {"La": [[5.016, 1.584, 8.452], [1.045, 6.433, 3.159], [7.904, 1.535, 2.712], [1.326, 1.497, 9.699]], "O": [[5.865, 2.291, 2.195], [0.675, 9.773, 3.664], [9.972, 2.808, 10.142], [6.582, 8.503, 6.138], [4.519, 0.022, 6.598], [1.321, 7.788, 7.791], [4.191, 8.819, 4.239], [2.529, 6.667, 4.895], [5.353, 6.51, 4.848], [7.895, 4.577, 0.728], [3.325, 4.326, 1.155], [10.834, 8.262, 5.611], [7.691, 2.106, 8.744], [9.725, 0.467, 9.247], [7.72, 3.739, 4.407], [10.012, 1.85, 4.112], [2.638, 1.729, 5.837], [2.238, 7.384, 10.424], [8.46, 1.8, 6.256], [1.632, 4.029, 9.954], [4.516, 0.014, 1.748], [2.508, 0.085, 8.076], [6.23, 3.045, 6.904], [3.198, 2.925, 8.316], [3.212, 6.506, 2.451], [7.304, 6.643, 8.383], [7.397, 9.946, 1.908], [9.355, 5.918, 9.633], [1.376, 2.468, 1.149], [7.451, 7.26, 1.22], [8.532, 4.289, 7.53], [5.392, 10.56, 10.095], [8.401, 5.761, 2.954], [0.589, 4.978, 1.291], [9.793, 8.974, 7.937], [4.118, 3.797, 4.947], [5.958, 0.559, 3.975], [0.964, 8.601, 1.507], [4.389, 8.104, 9.081], [8.514, 9.15, 10.19], [5.747, 5.368, 2.194], [1.58, 4.764, 7.297], [10.207, 5.059, 4.655], [2.799, 9.912, 0.008], [10.339, 10.803, 5.848], [7.203, 8.095, 3.699], [0.439, 9.444, 10.0], [3.489, 1.663, 3.414], [10.465, 0.24, 1.678], [4.649, 6.392, 0.197], [3.441, 5.621, 8.843], [7.968, 1.263, 0.297], [0.089, 2.389, 6.701], [3.949, 7.656, 6.66], [9.519, 8.547, 2.469], [1.617, 3.397, 4.097], [7.85, 6.178, 5.432], [9.847, 6.471, 7.191], [2.042, 9.968, 5.796], [3.586, 1.448, 10.435]], "Si": [[3.975, 7.45, 4.984], [10.734, 9.644, 2.259], [4.107, 0.057, 0.204], [7.781, 2.869, 7.274], [7.885, 8.495, 2.318], [7.302, 5.613, 1.76], [8.608, 5.101, 4.434], [6.769, 7.322, 5.041], [9.996, 1.55, 5.729], [8.708, 5.791, 8.135], [9.791, 9.689, 9.369], [10.671, 7.841, 7.187], [4.232, 5.64, 1.6], [2.481, 4.317, 8.563], [1.782, 3.991, 0.775], [2.92, 0.305, 6.493], [3.026, 2.719, 4.571], [8.821, 1.734, 9.889], [0.535, 9.75, 5.248], [3.696, 6.881, 9.86], [4.93, 1.161, 2.843], [1.64, 8.8, 0.054]], "Zn": [[7.989, 7.263, 10.163], [2.969, 8.95, 7.918], [7.079, 10.372, 0.088], [0.604, 2.017, 2.836], [5.469, 9.947, 5.105], [9.754, 4.568, 0.131], [0.559, 3.98, 5.771], [5.739, 7.672, 7.69], [5.93, 3.762, 5.026], [2.352, 6.425, 6.811]]}}, "structure_relaxed_by_dft": {"cubic_cell_side_angstrom": 10.805, "positions_angstrom": {"La": [[5.016, 1.59, 8.441], [1.032, 6.364, 3.189], [7.862, 1.548, 2.716], [1.306, 1.482, 9.64]], "O": [[5.827, 2.282, 2.129], [0.683, 9.778, 3.634], [9.944, 2.809, 10.075], [6.574, 8.492, 6.142], [4.52, 0.055, 6.57], [1.323, 7.778, 7.775], [4.191, 8.787, 4.198], [2.519, 6.638, 4.895], [5.341, 6.481, 4.862], [7.86, 4.567, 0.703], [3.315, 4.288, 1.191], [0.017, 8.215, 5.565], [7.648, 2.104, 8.712], [9.673, 0.462, 9.195], [7.68, 3.722, 4.401], [9.965, 1.827, 4.103], [2.623, 1.746, 5.783], [2.23, 7.327, 10.387], [8.411, 1.771, 6.236], [1.641, 4.02, 9.927], [4.485, 10.792, 1.746], [2.498, 0.096, 8.033], [6.192, 3.071, 6.875], [3.183, 2.907, 8.265], [3.207, 6.492, 2.462], [7.278, 6.593, 8.345], [7.36, 9.919, 1.916], [9.351, 5.91, 9.592], [1.363, 2.43, 1.134], [7.407, 7.234, 1.227], [8.529, 4.26, 7.488], [5.368, 10.515, 10.044], [8.384, 5.733, 2.944], [0.586, 4.949, 1.301], [9.739, 8.938, 7.883], [4.072, 3.838, 4.868], [5.923, 0.6, 3.962], [0.952, 8.554, 1.5], [4.392, 8.078, 9.07], [8.468, 9.103, 10.153], [5.731, 5.329, 2.227], [1.554, 4.75, 7.28], [10.174, 5.03, 4.649], [2.776, 9.862, 10.795], [10.302, 10.74, 5.838], [7.183, 8.063, 3.705], [0.426, 9.395, 9.952], [3.453, 1.674, 3.365], [10.413, 0.246, 1.657], [4.647, 6.333, 0.209], [3.449, 5.599, 8.792], [7.948, 1.261, 0.305], [0.083, 2.358, 6.704], [3.939, 7.658, 6.641], [9.481, 8.512, 2.474], [1.573, 3.403, 4.049], [7.833, 6.155, 5.432], [9.836, 6.431, 7.146], [2.06, 9.94, 5.755], [3.564, 1.446, 10.409]], "Si": [[3.962, 7.428, 4.964], [10.691, 9.607, 2.241], [4.081, 0.044, 0.2], [7.743, 2.863, 7.238], [7.848, 8.465, 2.318], [7.272, 5.588, 1.759], [8.576, 5.078, 4.427], [6.753, 7.303, 5.05], [9.949, 1.525, 5.721], [8.696, 5.762, 8.095], [9.739, 9.642, 9.322], [10.64, 7.811, 7.148], [4.22, 5.605, 1.625], [2.474, 4.3, 8.53], [1.779, 3.955, 0.786], [2.919, 0.332, 6.454], [2.991, 2.739, 4.514], [8.788, 1.732, 9.845], [0.555, 9.712, 5.215], [3.699, 6.843, 9.833], [4.895, 1.166, 2.808], [1.624, 8.744, 0.045]], "Zn": [[7.953, 7.212, 10.134], [2.973, 8.938, 7.898], [7.049, 10.331, 0.089], [0.588, 1.951, 2.807], [5.453, 9.926, 5.076], [9.733, 4.553, 0.13], [0.552, 3.949, 5.77], [5.722, 7.638, 7.679], [5.882, 3.802, 5.025], [2.35, 6.409, 6.806]]}}, "run_times": ["melt and quench on the learned potential PET-MAD-S 1.6 (with VASP's single points, to correct its pressure), 6 runs (96 to 103 atoms): 3,936 to 5,872 s each on 4 vCPUs (AMD EPYC, Intel Xeon).", "r²SCAN+rVV10 relaxation in VASP, 6 runs (96 to 103 atoms): 492 to 4,554 s each on 16 vCPUs (AMD EPYC, Intel Xeon).", "r²SCAN response to a field in VASP, 4 runs (101 to 103 atoms): 2,006 to 3,268 s each on 16 vCPUs (AMD EPYC).", "r²SCAN+rVV10 force constants in VASP, 4 runs (101 to 103 atoms): 1,185 to 1,958 s each on 16 vCPUs (AMD EPYC, Intel Xeon).", "r²SCAN+rVV10 elastic constants in VASP, 6 runs (96 to 103 atoms): 1,819 to 4,807 s each on 16 vCPUs (AMD EPYC, Intel Xeon).", "HSE06 levels in VASP, 4 runs (101 to 103 atoms): 179 to 269 s each on 16 vCPUs (AMD EPYC, Intel Xeon).", "r²SCAN optical spectrum in VASP, 4 runs (101 to 103 atoms): 703 to 1,312 s each on 16 vCPUs (AMD EPYC, Intel Xeon).", "r²SCAN response to a field in VASP (again, by damped steps, as the Born charges had missed their sum rule) (101 atoms): 2,426 s on 16 vCPUs (Intel Xeon)."]}